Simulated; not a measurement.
{"material": "Tc in Ru", "family": "solutes and basal stacking faults in ruthenium and titanium", "design": {"metal": "Ru", "solute": "Tc"}, "subject": "A solute's effect on the basal stacking fault I₂ of an hcp metal", "method": "The DFT code: r²SCAN with PAW at 420 eV and Gaussian smearing of 0.2 eV, extrapolated to none. Periodic stacks of six basal layers of four atoms, with and without the intrinsic fault I₂, have their atoms relaxed in a fixed cell, on a mesh of 17×17×6 k-points in Ru and 15×15×6 in Ti. A solute's volume comes from the stress in a crystal of 96 atoms, which the learned potential PET-OMat (for Ru) or PET-MAD (for Ti) relaxes first. V, Cr, Mn, Fe and Co are given a starting spin. If that potential finds that a rattle lowers any stack with the solute, all four start from its rattled minima, on a coarser mesh.", "check_against_measurements": {"summary": "No measured slope was found for any hcp metal, so the checks are on others. Five solutes' slopes in Cu and Ag were off by 60% of their size, and the ratio between two pure fcc metals' faults by about 30%. A sixth slope, of Mg in Al (Kritzinger 1967), whose measured change is within its own error, was missed by 36 mJ/m² for each at.%. The one hcp metal with a measured fault, Co, came out with the wrong sign (−75 mJ/m², against 27, Korner 1983), and so isn't offered.", "properties": {"slope of the stacking-fault energy": {"bar": "unchecked", "least_change_taken_as_resolved": "20 mJ/m² per at.%"}}}, "limits": "All is at 0 K. The solute takes the place of a metal atom and lies at random, so it doesn't gather at the fault, and whether it would dissolve or precipitate isn't tested. Each solute has six images of itself two bond lengths away in its layer, with their spins parallel, and the slope is that between 0 and 4.2 at.%. A solute with spin starts from one state in each cell, and no lower one is sought.", "values": [{"property": "volume that one dissolved atom adds", "value": 0.577, "unit": "Å³"}, {"property": "stacking-fault energy of the pure metal", "value": 702.062, "unit": "mJ/m²"}, {"property": "slope of the stacking-fault energy", "value": 0.334, "unit": "mJ/m² per at.%"}], "report": "Ru is hcp here, with a = 2.704 Å, c = 4.262 Å and a bulk modulus of 339 GPa.\nIn the grain, Tc (in place of one Ru, 12 neighbours at 2.64–2.71 Å and the next at 3.78) changes the volume by +0.58 Å³, or +4% of one Ru atom's. The learned potential PET-OMat relaxed that cell, and r²SCAN's forces on it were too small to ask for a further step.\nAt 0 K, the intrinsic stacking fault of pure Ru costs 702.1 mJ/m². With Tc as a quarter of the first, second or third layer from the fault, it costs 716.4, 693.9 or 700.0. Their mean, 703.5, stands for a random solution of 4.2 at.%, at that solution's own volume, so each at.% changes the fault's energy by +0.33 mJ/m².", "cells": [{"cell": "clean grain", "k_mesh": [5, 5, 5], "energy_eV": -565507.420461315, "stress_GPa": [[-0.1759, 0.0, -0.0], [0.0, -0.1759, -0.0], [-0.0, -0.0, -0.1115]], "total_site_moment_bohr_magnetons": 0.0, "start_made_by": "the ideal lattice", "start_angstrom": {"symbols": ["Ru", "Ru", "Ru", "Ru", "Ru", "Ru", "Ru", "Ru", "Ru", "Ru", "Ru", "Ru", "Ru", "Ru", "Ru", "Ru", "Ru", "Ru", "Ru", "Ru", "Ru", "Ru", "Ru", "Ru", "Ru", "Ru", "Ru", "Ru", "Ru", "Ru", "Ru", "Ru", "Ru", "Ru", "Ru", "Ru", "Ru", "Ru", "Ru", "Ru", "Ru", "Ru", "Ru", "Ru", "Ru", "Ru", "Ru", "Ru", "Ru", "Ru", "Ru", "Ru", "Ru", "Ru", "Ru", "Ru", "Ru", "Ru", "Ru", "Ru", "Ru", "Ru", "Ru", "Ru", "Ru", "Ru", "Ru", "Ru", "Ru", "Ru", "Ru", "Ru", "Ru", "Ru", "Ru", "Ru", "Ru", "Ru", "Ru", "Ru", "Ru", "Ru", "Ru", "Ru", "Ru", "Ru", "Ru", "Ru", "Ru", "Ru", "Ru", "Ru", "Ru", "Ru", "Ru", "Ru"], "cell": [[10.8148, 0.0, 0.0], [-5.4074, 9.365892, 0.0], [0.0, 0.0, 12.7848]], "positions": [[0.0, 0.0, 0.0], [0.0, 1.560982, 2.1308], [0.0, 0.0, 4.2616], [0.0, 1.560982, 6.3924], [0.0, 0.0, 8.5232], [0.0, 1.560982, 10.654], [-1.35185, 2.341473, 0.0], [-1.35185, 3.902455, 2.1308], [-1.35185, 2.341473, 4.2616], [-1.35185, 3.902455, 6.3924], [-1.35185, 2.341473, 8.5232], [-1.35185, 3.902455, 10.654], [-2.7037, 4.682946, 0.0], [-2.7037, 6.243928, 2.1308], [-2.7037, 4.682946, 4.2616], [-2.7037, 6.243928, 6.3924], [-2.7037, 4.682946, 8.5232], [-2.7037, 6.243928, 10.654], [-4.05555, 7.024419, 0.0], [-4.05555, 8.585401, 2.1308], [-4.05555, 7.024419, 4.2616], [-4.05555, 8.585401, 6.3924], [-4.05555, 7.024419, 8.5232], [-4.05555, 8.585401, 10.654], [2.7037, 0.0, 0.0], [2.7037, 1.560982, 2.1308], [2.7037, 0.0, 4.2616], [2.7037, 1.560982, 6.3924], [2.7037, 0.0, 8.5232], [2.7037, 1.560982, 10.654], [1.35185, 2.341473, 0.0], [1.35185, 3.902455, 2.1308], [1.35185, 2.341473, 4.2616], [1.35185, 3.902455, 6.3924], [1.35185, 2.341473, 8.5232], [1.35185, 3.902455, 10.654], [0.0, 4.682946, 0.0], [0.0, 6.243928, 2.1308], [0.0, 4.682946, 4.2616], [0.0, 6.243928, 6.3924], [0.0, 4.682946, 8.5232], [0.0, 6.243928, 10.654], [-1.35185, 7.024419, 0.0], [-1.35185, 8.585401, 2.1308], [-1.35185, 7.024419, 4.2616], [-1.35185, 8.585401, 6.3924], [-1.35185, 7.024419, 8.5232], [-1.35185, 8.585401, 10.654], [5.4074, 0.0, 0.0], [5.4074, 1.560982, 2.1308], [5.4074, 0.0, 4.2616], [5.4074, 1.560982, 6.3924], [5.4074, 0.0, 8.5232], [5.4074, 1.560982, 10.654], [4.05555, 2.341473, 0.0], [4.05555, 3.902455, 2.1308], [4.05555, 2.341473, 4.2616], [4.05555, 3.902455, 6.3924], [4.05555, 2.341473, 8.5232], [4.05555, 3.902455, 10.654], [2.7037, 4.682946, 0.0], [2.7037, 6.243928, 2.1308], [2.7037, 4.682946, 4.2616], [2.7037, 6.243928, 6.3924], [2.7037, 4.682946, 8.5232], [2.7037, 6.243928, 10.654], [1.35185, 7.024419, 0.0], [1.35185, 8.585401, 2.1308], [1.35185, 7.024419, 4.2616], [1.35185, 8.585401, 6.3924], [1.35185, 7.024419, 8.5232], [1.35185, 8.585401, 10.654], [8.1111, 0.0, 0.0], [8.1111, 1.560982, 2.1308], [8.1111, 0.0, 4.2616], [8.1111, 1.560982, 6.3924], [8.1111, 0.0, 8.5232], [8.1111, 1.560982, 10.654], [6.75925, 2.341473, 0.0], [6.75925, 3.902455, 2.1308], [6.75925, 2.341473, 4.2616], [6.75925, 3.902455, 6.3924], [6.75925, 2.341473, 8.5232], [6.75925, 3.902455, 10.654], [5.4074, 4.682946, 0.0], [5.4074, 6.243928, 2.1308], [5.4074, 4.682946, 4.2616], [5.4074, 6.243928, 6.3924], [5.4074, 4.682946, 8.5232], [5.4074, 6.243928, 10.654], [4.05555, 7.024419, 0.0], [4.05555, 8.585401, 2.1308], [4.05555, 7.024419, 4.2616], [4.05555, 8.585401, 6.3924], [4.05555, 7.024419, 8.5232], [4.05555, 8.585401, 10.654]]}, "relaxed_by_dft_angstrom": {"symbols": ["Ru", "Ru", "Ru", "Ru", "Ru", "Ru", "Ru", "Ru", "Ru", "Ru", "Ru", "Ru", "Ru", "Ru", "Ru", "Ru", "Ru", "Ru", "Ru", "Ru", "Ru", "Ru", "Ru", "Ru", "Ru", "Ru", "Ru", "Ru", "Ru", "Ru", "Ru", "Ru", "Ru", "Ru", "Ru", "Ru", "Ru", "Ru", "Ru", "Ru", "Ru", "Ru", "Ru", "Ru", "Ru", "Ru", "Ru", "Ru", "Ru", "Ru", "Ru", "Ru", "Ru", "Ru", "Ru", "Ru", "Ru", "Ru", "Ru", "Ru", "Ru", "Ru", "Ru", "Ru", "Ru", "Ru", "Ru", "Ru", "Ru", "Ru", "Ru", "Ru", "Ru", "Ru", "Ru", "Ru", "Ru", "Ru", "Ru", "Ru", "Ru", "Ru", "Ru", "Ru", "Ru", "Ru", "Ru", "Ru", "Ru", "Ru", "Ru", "Ru", "Ru", "Ru", "Ru", "Ru"], "cell": [[10.8148, 0.0, 0.0], [-5.4074, 9.365892, 0.0], [0.0, 0.0, 12.7848]], "positions": [[-0.0, -0.0, -0.0], [0.0, 1.560982, 2.1308], [-0.0, -0.0, 4.2616], [0.0, 1.560982, 6.3924], [-0.0, -0.0, 8.5232], [0.0, 1.560982, 10.654], [-1.35185, 2.341473, -0.0], [-1.35185, 3.902455, 2.1308], [-1.35185, 2.341473, 4.2616], [-1.35185, 3.902455, 6.3924], [-1.35185, 2.341473, 8.5232], [-1.35185, 3.902455, 10.654], [-2.7037, 4.682946, -0.0], [-2.7037, 6.243928, 2.1308], [-2.7037, 4.682946, 4.2616], [-2.7037, 6.243928, 6.3924], [-2.7037, 4.682946, 8.5232], [-2.7037, 6.243928, 10.654], [-4.05555, 7.024419, -0.0], [-4.05555, 8.585401, 2.1308], [-4.05555, 7.024419, 4.2616], [-4.05555, 8.585401, 6.3924], [-4.05555, 7.024419, 8.5232], [-4.05555, 8.585401, 10.654], [2.7037, -0.0, -0.0], [2.7037, 1.560982, 2.1308], [2.7037, -0.0, 4.2616], [2.7037, 1.560982, 6.3924], [2.7037, -0.0, 8.5232], [2.7037, 1.560982, 10.654], [1.35185, 2.341473, -0.0], [1.35185, 3.902455, 2.1308], [1.35185, 2.341473, 4.2616], [1.35185, 3.902455, 6.3924], [1.35185, 2.341473, 8.5232], [1.35185, 3.902455, 10.654], [-0.0, 4.682946, -0.0], [0.0, 6.243928, 2.1308], [-0.0, 4.682946, 4.2616], [0.0, 6.243928, 6.3924], [-0.0, 4.682946, 8.5232], [0.0, 6.243928, 10.654], [-1.35185, 7.024419, -0.0], [-1.35185, 8.585401, 2.1308], [-1.35185, 7.024419, 4.2616], [-1.35185, 8.585401, 6.3924], [-1.35185, 7.024419, 8.5232], [-1.35185, 8.585401, 10.654], [5.4074, -0.0, -0.0], [5.4074, 1.560982, 2.1308], [5.4074, -0.0, 4.2616], [5.4074, 1.560982, 6.3924], [5.4074, -0.0, 8.5232], [5.4074, 1.560982, 10.654], [4.05555, 2.341473, -0.0], [4.05555, 3.902455, 2.1308], [4.05555, 2.341473, 4.2616], [4.05555, 3.902455, 6.3924], [4.05555, 2.341473, 8.5232], [4.05555, 3.902455, 10.654], [2.7037, 4.682946, -0.0], [2.7037, 6.243928, 2.1308], [2.7037, 4.682946, 4.2616], [2.7037, 6.243928, 6.3924], [2.7037, 4.682946, 8.5232], [2.7037, 6.243928, 10.654], [1.35185, 7.024419, -0.0], [1.35185, 8.585401, 2.1308], [1.35185, 7.024419, 4.2616], [1.35185, 8.585401, 6.3924], [1.35185, 7.024419, 8.5232], [1.35185, 8.585401, 10.654], [8.1111, -0.0, -0.0], [8.1111, 1.560982, 2.1308], [8.1111, -0.0, 4.2616], [8.1111, 1.560982, 6.3924], [8.1111, -0.0, 8.5232], [8.1111, 1.560982, 10.654], [6.75925, 2.341473, -0.0], [6.75925, 3.902455, 2.1308], [6.75925, 2.341473, 4.2616], [6.75925, 3.902455, 6.3924], [6.75925, 2.341473, 8.5232], [6.75925, 3.902455, 10.654], [5.4074, 4.682946, -0.0], [5.4074, 6.243928, 2.1308], [5.4074, 4.682946, 4.2616], [5.4074, 6.243928, 6.3924], [5.4074, 4.682946, 8.5232], [5.4074, 6.243928, 10.654], [4.05555, 7.024419, -0.0], [4.05555, 8.585401, 2.1308], [4.05555, 7.024419, 4.2616], [4.05555, 8.585401, 6.3924], [4.05555, 7.024419, 8.5232], [4.05555, 8.585401, 10.654]]}}, {"cell": "grain with one Tc", "site": "in place of one Ru, 12 neighbours at 2.64–2.71 Å and the next at 3.78", "energy_from_the_grain_eV": 0.0, "k_mesh": [5, 5, 5], "energy_eV": -565026.575504177, "stress_GPa": [[-0.3263, -0.0, -0.0], [-0.0, -0.3263, -0.0], [-0.0, -0.0, -0.2634]], "total_site_moment_bohr_magnetons": 0.0, "start_made_by": "relaxation in the learned potential PET-OMat", "start_angstrom": {"symbols": ["Tc", "Ru", "Ru", "Ru", "Ru", "Ru", "Ru", "Ru", "Ru", "Ru", "Ru", "Ru", "Ru", "Ru", "Ru", "Ru", "Ru", "Ru", "Ru", "Ru", "Ru", "Ru", "Ru", "Ru", "Ru", "Ru", "Ru", "Ru", "Ru", "Ru", "Ru", "Ru", "Ru", "Ru", "Ru", "Ru", "Ru", "Ru", "Ru", "Ru", "Ru", "Ru", "Ru", "Ru", "Ru", "Ru", "Ru", "Ru", "Ru", "Ru", "Ru", "Ru", "Ru", "Ru", "Ru", "Ru", "Ru", "Ru", "Ru", "Ru", "Ru", "Ru", "Ru", "Ru", "Ru", "Ru", "Ru", "Ru", "Ru", "Ru", "Ru", "Ru", "Ru", "Ru", "Ru", "Ru", "Ru", "Ru", "Ru", "Ru", "Ru", "Ru", "Ru", "Ru", "Ru", "Ru", "Ru", "Ru", "Ru", "Ru", "Ru", "Ru", "Ru", "Ru", "Ru", "Ru"], "cell": [[10.8148, 0.0, 0.0], [-5.4074, 9.365892, 0.0], [0.0, 0.0, 12.7848]], "positions": [[0.000944, 0.003896, 0.004883], [0.000944, 1.566221, 2.134606], [0.000944, 0.003896, 4.26252], [0.000944, 1.56351, 6.397283], [0.000944, 0.003896, 8.532046], [0.000944, 1.566221, 10.659961], [-1.355156, 2.345533, 0.004883], [-1.350815, 3.905657, 2.136419], [-1.352095, 2.345566, 4.269469], [-1.351109, 3.907109, 6.397283], [-1.352095, 2.345566, 8.525098], [-1.350815, 3.905657, 10.658148], [-2.702237, 4.687142, 0.004883], [-2.703312, 6.24825, 2.136419], [-2.702875, 4.686773, 4.266143], [-2.702202, 6.24727, 6.397283], [-2.702875, 4.686773, 8.528423], [-2.703312, 6.24825, 10.658148], [-4.05659, 7.024553, 0.004883], [-4.053443, 8.588626, 2.134606], [-4.055031, 7.027187, 4.269469], [-4.055791, 8.589982, 6.397283], [-4.055031, 7.027187, 8.525098], [-4.053443, 8.588626, 10.659961], [2.70691, 0.007495, 0.004883], [2.704231, 1.56464, 2.136674], [2.705409, 0.004828, 4.269469], [2.704793, 1.564964, 6.397283], [2.705409, 0.004828, 8.525098], [2.704231, 1.56464, 10.657892], [1.357044, 2.345533, 0.004883], [1.352703, 3.905657, 2.136419], [1.353983, 2.345566, 4.269469], [1.352997, 3.907109, 6.397283], [1.353983, 2.345566, 8.525098], [1.352703, 3.905657, 10.658148], [0.000944, 4.685577, 0.004883], [0.000944, 6.247824, 2.13522], [0.000944, 4.686921, 4.267102], [0.000944, 6.247824, 6.397283], [0.000944, 4.686921, 8.527464], [0.000944, 6.247824, 10.659347], [-1.352002, 7.028948, 0.004883], [-1.351553, 8.589566, 2.136419], [-1.350838, 7.028276, 4.267102], [-1.350148, 8.589095, 6.397283], [-1.350838, 7.028276, 8.527464], [-1.351553, 8.589566, 10.658148], [5.408344, 0.003297, 0.004883], [5.408344, 1.56479, 2.135075], [5.408344, 0.004034, 4.266143], [5.408344, 1.564972, 6.397283], [5.408344, 0.004034, 8.528423], [5.408344, 1.56479, 10.659491], [4.05537, 2.344721, 0.004883], [4.056418, 3.906396, 2.135075], [4.056831, 2.345564, 4.266436], [4.056575, 3.906305, 6.397283], [4.056831, 2.345564, 8.52813], [4.056418, 3.906396, 10.659491], [2.704125, 4.687142, 0.004883], [2.7052, 6.24825, 2.136419], [2.704763, 4.686773, 4.266143], [2.70409, 6.24727, 6.397283], [2.704763, 4.686773, 8.528423], [2.7052, 6.24825, 10.658148], [1.35389, 7.028948, 0.004883], [1.353441, 8.589566, 2.136419], [1.352726, 7.028276, 4.267102], [1.352036, 8.589095, 6.397283], [1.352726, 7.028276, 8.527464], [1.353441, 8.589566, 10.658148], [8.109778, 0.007495, 0.004883], [8.112457, 1.56464, 2.136674], [8.11128, 0.004828, 4.269469], [8.111896, 1.564964, 6.397283], [8.11128, 0.004828, 8.525098], [8.112457, 1.56464, 10.657892], [6.761318, 2.344721, 0.004883], [6.760271, 3.906396, 2.135075], [6.759858, 2.345564, 4.266436], [6.760113, 3.906305, 6.397283], [6.759858, 2.345564, 8.52813], [6.760271, 3.906396, 10.659491], [5.408344, 4.68814, 0.004883], [5.408344, 6.248301, 2.136674], [5.408344, 4.686454, 4.266436], [5.408344, 6.247653, 6.397283], [5.408344, 4.686454, 8.52813], [5.408344, 6.248301, 10.657892], [4.058478, 7.024553, 0.004883], [4.055331, 8.588626, 2.134606], [4.056919, 7.027187, 4.269469], [4.05768, 8.589982, 6.397283], [4.056919, 7.027187, 8.525098], [4.055331, 8.588626, 10.659961]]}, "relaxed_by_dft_angstrom": {"symbols": ["Tc", "Ru", "Ru", "Ru", "Ru", "Ru", "Ru", "Ru", "Ru", "Ru", "Ru", "Ru", "Ru", "Ru", "Ru", "Ru", "Ru", "Ru", "Ru", "Ru", "Ru", "Ru", "Ru", "Ru", "Ru", "Ru", "Ru", "Ru", "Ru", "Ru", "Ru", "Ru", "Ru", "Ru", "Ru", "Ru", "Ru", "Ru", "Ru", "Ru", "Ru", "Ru", "Ru", "Ru", "Ru", "Ru", "Ru", "Ru", "Ru", "Ru", "Ru", "Ru", "Ru", "Ru", "Ru", "Ru", "Ru", "Ru", "Ru", "Ru", "Ru", "Ru", "Ru", "Ru", "Ru", "Ru", "Ru", "Ru", "Ru", "Ru", "Ru", "Ru", "Ru", "Ru", "Ru", "Ru", "Ru", "Ru", "Ru", "Ru", "Ru", "Ru", "Ru", "Ru", "Ru", "Ru", "Ru", "Ru", "Ru", "Ru", "Ru", "Ru", "Ru", "Ru", "Ru", "Ru"], "cell": [[10.8148, 0.0, 0.0], [-5.4074, 9.365892, 0.0], [0.0, 0.0, 12.7848]], "positions": [[0.000944, 0.003896, 0.004883], [0.000944, 1.566221, 2.134606], [0.000944, 0.003896, 4.26252], [0.000944, 1.56351, 6.397283], [0.000944, 0.003896, 8.532046], [0.000944, 1.566221, 10.659961], [-1.355156, 2.345533, 0.004883], [-1.350815, 3.905657, 2.136419], [-1.352095, 2.345566, 4.269469], [-1.351109, 3.907109, 6.397283], [-1.352095, 2.345566, 8.525098], [-1.350815, 3.905657, 10.658148], [-2.702237, 4.687142, 0.004883], [-2.703312, 6.24825, 2.136419], [-2.702875, 4.686774, 4.266143], [-2.702202, 6.24727, 6.397283], [-2.702875, 4.686774, 8.528423], [-2.703312, 6.24825, 10.658148], [-4.05659, 7.024553, 0.004883], [-4.053443, 8.588626, 2.134606], [-4.055031, 7.027187, 4.269469], [-4.055791, 8.589982, 6.397283], [-4.055031, 7.027187, 8.525098], [-4.053443, 8.588626, 10.659961], [2.70691, 0.007495, 0.004883], [2.704231, 1.56464, 2.136674], [2.705409, 0.004828, 4.269469], [2.704793, 1.564964, 6.397283], [2.705409, 0.004828, 8.525098], [2.704231, 1.56464, 10.657892], [1.357044, 2.345533, 0.004883], [1.352703, 3.905657, 2.136419], [1.353983, 2.345566, 4.269469], [1.352997, 3.907109, 6.397283], [1.353983, 2.345566, 8.525098], [1.352703, 3.905657, 10.658148], [0.000944, 4.685577, 0.004883], [0.000944, 6.247824, 2.13522], [0.000944, 4.686921, 4.267102], [0.000944, 6.247824, 6.397283], [0.000944, 4.686921, 8.527464], [0.000944, 6.247824, 10.659347], [-1.352002, 7.028948, 0.004883], [-1.351553, 8.589566, 2.136419], [-1.350838, 7.028276, 4.267102], [-1.350148, 8.589095, 6.397283], [-1.350838, 7.028276, 8.527464], [-1.351553, 8.589566, 10.658148], [5.408344, 0.003297, 0.004883], [5.408344, 1.56479, 2.135075], [5.408344, 0.004034, 4.266143], [5.408344, 1.564972, 6.397283], [5.408344, 0.004034, 8.528423], [5.408344, 1.56479, 10.659491], [4.05537, 2.344721, 0.004883], [4.056417, 3.906396, 2.135075], [4.056831, 2.345564, 4.266436], [4.056575, 3.906305, 6.397283], [4.056831, 2.345564, 8.52813], [4.056417, 3.906396, 10.659491], [2.704125, 4.687142, 0.004883], [2.7052, 6.24825, 2.136419], [2.704763, 4.686774, 4.266143], [2.70409, 6.24727, 6.397283], [2.704763, 4.686774, 8.528423], [2.7052, 6.24825, 10.658148], [1.35389, 7.028948, 0.004883], [1.353441, 8.589566, 2.136419], [1.352726, 7.028276, 4.267102], [1.352037, 8.589095, 6.397283], [1.352726, 7.028276, 8.527464], [1.353441, 8.589566, 10.658148], [8.109778, 0.007495, 0.004883], [8.112457, 1.56464, 2.136674], [8.111279, 0.004828, 4.269469], [8.111896, 1.564964, 6.397283], [8.111279, 0.004828, 8.525098], [8.112457, 1.56464, 10.657892], [6.761318, 2.344721, 0.004883], [6.760271, 3.906396, 2.135075], [6.759858, 2.345564, 4.266436], [6.760113, 3.906305, 6.397283], [6.759858, 2.345564, 8.52813], [6.760271, 3.906396, 10.659491], [5.408344, 4.68814, 0.004883], [5.408344, 6.248301, 2.136674], [5.408344, 4.686454, 4.266436], [5.408344, 6.247653, 6.397283], [5.408344, 4.686454, 8.52813], [5.408344, 6.248301, 10.657892], [4.058478, 7.024553, 0.004883], [4.055331, 8.588626, 2.134606], [4.056919, 7.027187, 4.269469], [4.057679, 8.589982, 6.397283], [4.056919, 7.027187, 8.525098], [4.055331, 8.588626, 10.659961]]}}, {"cell": "close-packed stack, pure, with no fault", "k_mesh": [17, 17, 6], "energy_eV": -141376.86864928063, "stress_GPa": [[-0.0061, -0.0, -0.0], [-0.0, -0.0061, 0.0], [-0.0, 0.0, -0.0593]], "total_site_moment_bohr_magnetons": 0.0, "start_made_by": "the ideal lattice", "start_angstrom": {"symbols": ["Ru", "Ru", "Ru", "Ru", "Ru", "Ru", "Ru", "Ru", "Ru", "Ru", "Ru", "Ru", "Ru", "Ru", "Ru", "Ru", "Ru", "Ru", "Ru", "Ru", "Ru", "Ru", "Ru", "Ru"], "cell": [[5.408, 0.0, 0.0], [2.704, 4.683465, 0.0], [0.0, 0.0, 12.786]], "positions": [[0.0, 0.0, 0.0], [6.76, 3.902888, 2.131], [1.352, 2.341733, 0.0], [5.408, 1.561155, 2.131], [2.704, 0.0, 0.0], [4.056, 3.902888, 2.131], [4.056, 2.341733, 0.0], [2.704, 1.561155, 2.131], [0.0, 0.0, 4.262], [6.76, 3.902888, 6.393], [1.352, 2.341733, 4.262], [5.408, 1.561155, 6.393], [2.704, 0.0, 4.262], [4.056, 3.902888, 6.393], [4.056, 2.341733, 4.262], [2.704, 1.561155, 6.393], [0.0, 0.0, 8.524], [6.76, 3.902888, 10.655], [1.352, 2.341733, 8.524], [5.408, 1.561155, 10.655], [2.704, 0.0, 8.524], [4.056, 3.902888, 10.655], [4.056, 2.341733, 8.524], [2.704, 1.561155, 10.655]]}, "relaxed_by_dft_angstrom": {"symbols": ["Ru", "Ru", "Ru", "Ru", "Ru", "Ru", "Ru", "Ru", "Ru", "Ru", "Ru", "Ru", "Ru", "Ru", "Ru", "Ru", "Ru", "Ru", "Ru", "Ru", "Ru", "Ru", "Ru", "Ru"], "cell": [[5.408, 0.0, 0.0], [2.704, 4.683465, 0.0], [0.0, 0.0, 12.786]], "positions": [[-0.0, 0.0, -0.0], [6.76, 3.902888, 2.131], [1.352, 2.341733, -0.0], [5.408, 1.561155, 2.131], [2.704, 0.0, -0.0], [4.056, 3.902888, 2.131], [4.056, 2.341733, -0.0], [2.704, 1.561155, 2.131], [-0.0, 0.0, 4.262], [6.76, 3.902888, 6.393], [1.352, 2.341733, 4.262], [5.408, 1.561155, 6.393], [2.704, 0.0, 4.262], [4.056, 3.902888, 6.393], [4.056, 2.341733, 4.262], [2.704, 1.561155, 6.393], [-0.0, 0.0, 8.524], [6.76, 3.902888, 10.655], [1.352, 2.341733, 8.524], [5.408, 1.561155, 10.655], [2.704, 0.0, 8.524], [4.056, 3.902888, 10.655], [4.056, 2.341733, 8.524], [2.704, 1.561155, 10.655]]}}, {"cell": "close-packed stack, pure, with a fault", "k_mesh": [17, 17, 6], "energy_eV": -141375.7587891387, "stress_GPa": [[0.8181, -0.0008, 0.0001], [-0.0008, 0.8171, -0.0001], [0.0001, -0.0001, -4.6224]], "total_site_moment_bohr_magnetons": 0.0, "start_made_by": "the ideal lattice", "start_angstrom": {"symbols": ["Ru", "Ru", "Ru", "Ru", "Ru", "Ru", "Ru", "Ru", "Ru", "Ru", "Ru", "Ru", "Ru", "Ru", "Ru", "Ru", "Ru", "Ru", "Ru", "Ru", "Ru", "Ru", "Ru", "Ru"], "cell": [[5.408, 0.0, 0.0], [2.704, 4.683465, 0.0], [-1.352, 0.780578, 12.786]], "positions": [[0.0, 0.0, 0.0], [6.76, 3.902888, 2.131], [1.352, 2.341733, 0.0], [5.408, 1.561155, 2.131], [2.704, 0.0, 0.0], [4.056, 3.902888, 2.131], [4.056, 2.341733, 0.0], [2.704, 1.561155, 2.131], [2.704, 4.683465, 4.262], [1.352, 3.902888, 6.393], [1.352, 2.341733, 4.262], [0.0, 1.561155, 6.393], [5.408, 4.683465, 4.262], [4.056, 3.902888, 6.393], [4.056, 2.341733, 4.262], [2.704, 1.561155, 6.393], [2.704, 4.683465, 8.524], [1.352, 3.902888, 10.655], [1.352, 2.341733, 8.524], [0.0, 1.561155, 10.655], [5.408, 4.683465, 8.524], [4.056, 3.902888, 10.655], [4.056, 2.341733, 8.524], [2.704, 1.561155, 10.655]]}, "relaxed_by_dft_angstrom": {"symbols": ["Ru", "Ru", "Ru", "Ru", "Ru", "Ru", "Ru", "Ru", "Ru", "Ru", "Ru", "Ru", "Ru", "Ru", "Ru", "Ru", "Ru", "Ru", "Ru", "Ru", "Ru", "Ru", "Ru", "Ru"], "cell": [[5.408, 0.0, 0.0], [2.704, 4.683465, 0.0], [-1.352, 0.780578, 12.786]], "positions": [[3.4e-05, -2e-05, 0.042559], [6.760016, 3.902878, 2.158645], [1.352034, 2.341713, 0.042559], [5.408016, 1.561146, 2.158645], [2.704034, -2e-05, 0.042559], [4.056016, 3.902878, 2.158645], [4.056034, 2.341713, 0.042559], [2.704016, 1.561146, 2.158645], [2.704011, 4.683459, 4.260442], [1.351989, 3.902894, 6.394558], [1.352011, 2.341726, 4.260442], [-1.1e-05, 1.561162, 6.394558], [5.408011, 4.683459, 4.260442], [4.055989, 3.902894, 6.394558], [4.056011, 2.341726, 4.260442], [2.703989, 1.561162, 6.394558], [2.703984, 4.683475, 8.496355], [1.351966, 3.902908, 10.612441], [1.351984, 2.341742, 8.496355], [-3.4e-05, 1.561175, 10.612441], [5.407984, 4.683475, 8.496355], [4.055966, 3.902908, 10.612441], [4.055984, 2.341742, 8.496355], [2.703966, 1.561175, 10.612441]]}}, {"cell": "close-packed stack, one Tc, with no fault", "k_mesh": [17, 17, 6], "energy_eV": -140896.0089792924, "stress_GPa": [[-0.2306, -0.0, 0.0], [-0.0, -0.2306, 0.0], [0.0, 0.0, -0.2526]], "total_site_moment_bohr_magnetons": 0.0, "start_made_by": "the ideal lattice", "start_angstrom": {"symbols": ["Tc", "Ru", "Ru", "Ru", "Ru", "Ru", "Ru", "Ru", "Ru", "Ru", "Ru", "Ru", "Ru", "Ru", "Ru", "Ru", "Ru", "Ru", "Ru", "Ru", "Ru", "Ru", "Ru", "Ru"], "cell": [[5.41, 0.0, 0.0], [2.705, 4.685197, 0.0], [0.0, 0.0, 12.792]], "positions": [[0.0, 0.0, 0.0], [6.7625, 3.904331, 2.132], [1.3525, 2.342599, 0.0], [5.41, 1.561732, 2.132], [2.705, 0.0, 0.0], [4.0575, 3.904331, 2.132], [4.0575, 2.342599, 0.0], [2.705, 1.561732, 2.132], [0.0, 0.0, 4.264], [6.7625, 3.904331, 6.396], [1.3525, 2.342599, 4.264], [5.41, 1.561732, 6.396], [2.705, 0.0, 4.264], [4.0575, 3.904331, 6.396], [4.0575, 2.342599, 4.264], [2.705, 1.561732, 6.396], [0.0, 0.0, 8.528], [6.7625, 3.904331, 10.66], [1.3525, 2.342599, 8.528], [5.41, 1.561732, 10.66], [2.705, 0.0, 8.528], [4.0575, 3.904331, 10.66], [4.0575, 2.342599, 8.528], [2.705, 1.561732, 10.66]]}, "relaxed_by_dft_angstrom": {"symbols": ["Tc", "Ru", "Ru", "Ru", "Ru", "Ru", "Ru", "Ru", "Ru", "Ru", "Ru", "Ru", "Ru", "Ru", "Ru", "Ru", "Ru", "Ru", "Ru", "Ru", "Ru", "Ru", "Ru", "Ru"], "cell": [[5.41, 0.0, 0.0], [2.705, 4.685197, 0.0], [0.0, 0.0, 12.792]], "positions": [[0.0, 0.0, 0.0], [6.760114, 3.902953, 2.131307], [1.35853, 2.339117, 0.0], [5.41, 1.564487, 2.131307], [2.705, 0.006963, -0.0], [4.059886, 3.902953, 2.131307], [4.05147, 2.339117, -0.0], [2.705, 1.561732, 2.132834], [0.0, 0.0, 4.26266], [6.763667, 3.905005, 6.396], [1.356489, 2.340296, 4.270298], [5.41, 1.560384, 6.396], [2.705, 0.004606, 4.270298], [4.056333, 3.905005, 6.396], [4.053511, 2.340296, 4.270298], [2.705, 1.561732, 6.396], [0.0, 0.0, 8.52934], [6.760114, 3.902953, 10.660693], [1.356489, 2.340296, 8.521702], [5.41, 1.564487, 10.660693], [2.705, 0.004606, 8.521702], [4.059886, 3.902953, 10.660693], [4.053511, 2.340296, 8.521702], [2.705, 1.561732, 10.659166]]}}, {"cell": "close-packed stack, one Tc in layer 1 from a fault", "k_mesh": [17, 17, 6], "energy_eV": -140894.875572057, "stress_GPa": [[0.5485, 0.0006, 0.0005], [0.0006, 0.5491, -0.0003], [0.0005, -0.0003, -4.7298]], "total_site_moment_bohr_magnetons": 0.0, "start_made_by": "the ideal lattice", "start_angstrom": {"symbols": ["Tc", "Ru", "Ru", "Ru", "Ru", "Ru", "Ru", "Ru", "Ru", "Ru", "Ru", "Ru", "Ru", "Ru", "Ru", "Ru", "Ru", "Ru", "Ru", "Ru", "Ru", "Ru", "Ru", "Ru"], "cell": [[5.41, 0.0, 0.0], [2.705, 4.685197, 0.0], [-1.3525, 0.780866, 12.792]], "positions": [[0.0, 0.0, 0.0], [6.7625, 3.904331, 2.132], [1.3525, 2.342599, 0.0], [5.41, 1.561732, 2.132], [2.705, 0.0, 0.0], [4.0575, 3.904331, 2.132], [4.0575, 2.342599, 0.0], [2.705, 1.561732, 2.132], [2.705, 4.685197, 4.264], [1.3525, 3.904331, 6.396], [1.3525, 2.342599, 4.264], [0.0, 1.561732, 6.396], [5.41, 4.685197, 4.264], [4.0575, 3.904331, 6.396], [4.0575, 2.342599, 4.264], [2.705, 1.561732, 6.396], [2.705, 4.685197, 8.528], [1.3525, 3.904331, 10.66], [1.3525, 2.342599, 8.528], [-0.0, 1.561732, 10.66], [5.41, 4.685197, 8.528], [4.0575, 3.904331, 10.66], [4.0575, 2.342599, 8.528], [2.705, 1.561732, 10.66]]}, "relaxed_by_dft_angstrom": {"symbols": ["Tc", "Ru", "Ru", "Ru", "Ru", "Ru", "Ru", "Ru", "Ru", "Ru", "Ru", "Ru", "Ru", "Ru", "Ru", "Ru", "Ru", "Ru", "Ru", "Ru", "Ru", "Ru", "Ru", "Ru"], "cell": [[5.41, 0.0, 0.0], [2.705, 4.685197, 0.0], [-1.3525, 0.780866, 12.792]], "positions": [[-0.000563, 0.000325, 0.048264], [6.761762, 3.903742, 2.159882], [1.355727, 2.340735, 0.042653], [5.410142, 1.562666, 2.159882], [2.705382, 0.003773, 0.042387], [4.058083, 3.903995, 2.159054], [4.054423, 2.340381, 0.042387], [2.704964, 1.561753, 2.157791], [2.705232, 4.685063, 4.26065], [1.353647, 3.906141, 6.398759], [1.357016, 2.339991, 4.266304], [-0.000994, 1.559834, 6.398759], [5.409748, 4.690239, 4.266757], [4.056317, 3.905014, 6.39959], [4.053007, 2.340296, 4.266757], [2.705926, 1.561198, 6.400647], [2.704789, 4.685319, 8.498024], [1.353007, 3.898215, 10.616044], [1.353248, 2.342167, 8.49293], [0.00555, 1.564351, 10.616044], [5.410238, 4.686015, 8.498685], [4.056749, 3.904765, 10.6124], [4.056911, 2.341984, 8.498685], [2.699687, 1.5648, 10.616662]]}}, {"cell": "close-packed stack, one Tc in layer 2 from a fault", "k_mesh": [17, 17, 6], "energy_eV": -140894.91114919755, "stress_GPa": [[0.4315, 0.0007, 0.0024], [0.0007, 0.4323, -0.0014], [0.0024, -0.0014, -4.7184]], "total_site_moment_bohr_magnetons": 0.0, "start_made_by": "the ideal lattice", "start_angstrom": {"symbols": ["Ru", "Tc", "Ru", "Ru", "Ru", "Ru", "Ru", "Ru", "Ru", "Ru", "Ru", "Ru", "Ru", "Ru", "Ru", "Ru", "Ru", "Ru", "Ru", "Ru", "Ru", "Ru", "Ru", "Ru"], "cell": [[5.41, 0.0, 0.0], [2.705, 4.685197, 0.0], [-1.3525, 0.780866, 12.792]], "positions": [[0.0, 0.0, 0.0], [6.7625, 3.904331, 2.132], [1.3525, 2.342599, 0.0], [5.41, 1.561732, 2.132], [2.705, 0.0, 0.0], [4.0575, 3.904331, 2.132], [4.0575, 2.342599, 0.0], [2.705, 1.561732, 2.132], [2.705, 4.685197, 4.264], [1.3525, 3.904331, 6.396], [1.3525, 2.342599, 4.264], [0.0, 1.561732, 6.396], [5.41, 4.685197, 4.264], [4.0575, 3.904331, 6.396], [4.0575, 2.342599, 4.264], [2.705, 1.561732, 6.396], [2.705, 4.685197, 8.528], [1.3525, 3.904331, 10.66], [1.3525, 2.342599, 8.528], [-0.0, 1.561732, 10.66], [5.41, 4.685197, 8.528], [4.0575, 3.904331, 10.66], [4.0575, 2.342599, 8.528], [2.705, 1.561732, 10.66]]}, "relaxed_by_dft_angstrom": {"symbols": ["Ru", "Tc", "Ru", "Ru", "Ru", "Ru", "Ru", "Ru", "Ru", "Ru", "Ru", "Ru", "Ru", "Ru", "Ru", "Ru", "Ru", "Ru", "Ru", "Ru", "Ru", "Ru", "Ru", "Ru"], "cell": [[5.41, 0.0, 0.0], [2.705, 4.685197, 0.0], [-1.3525, 0.780866, 12.792]], "positions": [[-0.000821, 0.001369, 0.048464], [6.762534, 3.904311, 2.15555], [1.350904, 2.342626, 0.048464], [5.403872, 1.565271, 2.158336], [2.705926, -0.000534, 0.047859], [4.057495, 3.897044, 2.15899], [4.05895, 2.341761, 0.039283], [2.711308, 1.56538, 2.15899], [2.706628, 4.686014, 4.258909], [1.352613, 3.904266, 6.395882], [1.352607, 2.34078, 4.258909], [-0.004207, 1.564161, 6.404838], [5.40834, 4.686155, 4.258573], [4.057358, 3.899323, 6.405369], [4.057635, 2.342521, 4.261832], [2.709266, 1.56436, 6.405369], [2.704316, 4.685126, 8.502156], [1.351941, 3.904654, 10.609348], [1.35222, 2.343227, 8.502156], [-0.000888, 1.562245, 10.606744], [5.410656, 4.684818, 8.500998], [4.057996, 3.903873, 10.614847], [4.057707, 2.342479, 8.503287], [2.705645, 1.561532, 10.614847]]}}, {"cell": "close-packed stack, one Tc in layer 3 from a fault", "k_mesh": [17, 17, 6], "energy_eV": -140894.90156867402, "stress_GPa": [[0.6016, 0.0019, -0.0002], [0.0019, 0.6037, 0.0001], [-0.0002, 0.0001, -4.7898]], "total_site_moment_bohr_magnetons": 0.0, "start_made_by": "the ideal lattice", "start_angstrom": {"symbols": ["Ru", "Ru", "Ru", "Ru", "Ru", "Ru", "Ru", "Ru", "Tc", "Ru", "Ru", "Ru", "Ru", "Ru", "Ru", "Ru", "Ru", "Ru", "Ru", "Ru", "Ru", "Ru", "Ru", "Ru"], "cell": [[5.41, 0.0, 0.0], [2.705, 4.685197, 0.0], [-1.3525, 0.780866, 12.792]], "positions": [[0.0, 0.0, 0.0], [6.7625, 3.904331, 2.132], [1.3525, 2.342599, 0.0], [5.41, 1.561732, 2.132], [2.705, 0.0, 0.0], [4.0575, 3.904331, 2.132], [4.0575, 2.342599, 0.0], [2.705, 1.561732, 2.132], [2.705, 4.685197, 4.264], [1.3525, 3.904331, 6.396], [1.3525, 2.342599, 4.264], [0.0, 1.561732, 6.396], [5.41, 4.685197, 4.264], [4.0575, 3.904331, 6.396], [4.0575, 2.342599, 4.264], [2.705, 1.561732, 6.396], [2.705, 4.685197, 8.528], [1.3525, 3.904331, 10.66], [1.3525, 2.342599, 8.528], [-0.0, 1.561732, 10.66], [5.41, 4.685197, 8.528], [4.0575, 3.904331, 10.66], [4.0575, 2.342599, 8.528], [2.705, 1.561732, 10.66]]}, "relaxed_by_dft_angstrom": {"symbols": ["Ru", "Ru", "Ru", "Ru", "Ru", "Ru", "Ru", "Ru", "Tc", "Ru", "Ru", "Ru", "Ru", "Ru", "Ru", "Ru", "Ru", "Ru", "Ru", "Ru", "Ru", "Ru", "Ru", "Ru"], "cell": [[5.41, 0.0, 0.0], [2.705, 4.685197, 0.0], [-1.3525, 0.780866, 12.792]], "positions": [[0.000544, -0.000314, 0.05224], [6.758139, 3.90202, 2.161098], [1.356415, 2.340338, 0.034448], [5.409821, 1.566664, 2.161098], [2.704418, 0.00382, 0.035072], [4.062007, 3.901729, 2.160348], [4.053901, 2.341193, 0.035072], [2.705267, 1.561578, 2.156393], [2.705217, 4.685072, 4.253524], [1.350529, 3.903313, 6.397722], [1.359667, 2.338461, 4.263503], [-0.000104, 1.563949, 6.397722], [5.409903, 4.693445, 4.263721], [4.059476, 3.90319, 6.39668], [4.050308, 2.338558, 4.263721], [2.705021, 1.561721, 6.400399], [2.704792, 4.685317, 8.498189], [1.351025, 3.905924, 10.618541], [1.35509, 2.341103, 8.506674], [-0.002118, 1.562213, 10.618541], [5.410177, 4.688442, 8.505197], [4.058724, 3.903624, 10.61667], [4.054779, 2.340823, 8.505197], [2.707002, 1.560576, 10.618232]]}}], "run_times": ["r²SCAN lattice constants in the DFT code (2 atoms): 54 s on 16 vCPUs (Intel Xeon).", "r²SCAN equation of state in the DFT code (2 atoms): 19 s on 16 vCPUs (AMD EPYC).", "vibrations with the learned potential PET-OMat (96 atoms): 56 s on 16 vCPUs (AMD EPYC).", "search for sites, and vibrations, with the learned potential PET-OMat (96 atoms): 98 s on 16 vCPUs (AMD EPYC).", "r²SCAN relaxation, 4 runs (24 to 96 atoms): 39 to 235 s each on 16 vCPUs (Intel Xeon).", "r²SCAN relaxation, 4 runs (24 atoms): 171 to 239 s each on 60 vCPUs (AMD EPYC).", "search for states of lower symmetry with the learned potential PET-OMat (24 atoms): 24 s on 16 vCPUs (AMD EPYC)."]}